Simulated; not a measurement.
{"step": "Al(CH3CH(CH2)CH3)2* + Ti(CH3)Cl3* → Al(CH3CH(CH2)CH3)2Cl* + Ti(CH3)Cl2*", "abbreviations": {"CH3CH(CH2)CH3": "isobutyl, C4H9"}, "face": "γ-TiAl(110)", "about": "Part of a network of reactions for the thermal atomic layer deposition of TiAl on itself. The slab was cut from the crystal at rev-vdW-DF2's lattice (a = 2.808, c = 4.064 Å), and is 8.4 Å thick, with its lowest 57% of atoms held and Al outermost. Its indices are those of the usual four-atom cell, whose a is √2 times that one. In rev-vdW-DF2 it had the lowest surface energy, by only 1 to 3%, of 8 endings of 5 low-index faces that aren't polar, each in its smallest cell, at chemical potentials midway between those of the film's equilibria with its two neighbouring solids. In rev-vdW-DF2's tests of this slab with Cl, CO and an adatom, a finer k-mesh than the energies' moved an energy of adsorption by up to 0.02 eV (1.3%), a wider cell (where the site was the same) by 0.02 eV (1.4%), and more held layers by 0.09 eV (6.0%), where the percentages are of those energies' mean size. The film is taken to be this form of the crystal, though it may grow in another, or be amorphous. The clean slab has no moment in rev-vdW-DF2, but r²SCAN+rVV10 has a magnetic state that is 5 meV an atom lower, which isn't used.", "method": "Plane-wave PAW DFT in our DFT code. rev-vdW-DF2 made the structures and vibrations, from starts that learned potentials proposed, and r²SCAN+rVV10, optB88-vdW and RPBE are single points on those structures. optB88-vdW is close kin to rev-vdW-DF2, so their agreement shows little, and RPBE has no dispersion, so it binds large fragments too weakly. A star marks what is adsorbed. Each fragment is alone in its cell on a clean face, where a film that grows is crowded and rough. Energies are electronic, with no zero-point energy unless they say so. The slab is Al64Ti48, with its lowest 64 atoms held, in a cell of 1.83 nm² by 27.5 Å, with a dipole correction. Its k-mesh is 2×2 shifted for structures and 2×2 shifted for energies, which are extrapolated from a Gaussian smearing of 0.2 eV. Each energy had a search for lower electronic states. rev-vdW-DF2's also tested for a magnet, and the other methods have spin only where it found one. Wavenumbers are with the slab held still, so by the reduced mass the stretch of a bond to one of its atoms is too low, by up to about half where that atom is much the lighter. Reactants and products are each at their lowest found, and apart, from runs that aren't among those timed here. For a metal complex that any cycle doses, a whole silane, H2, O2, O3 and N2O, that is only among the forms in which it lands from the gas. Atoms count as bonded within 1.22 times the sum of their covalent radii plus 0.1 Å, and hollows of different stacking aren't told apart.", "search": "The learned potential PET-MAD began 18 scans and 40 guesses with the bonds half made, and refined the lowest, which it also tried at 24 other places. Another learned potential climbed from 32 copies of the lowest tops. DFT tried 4 of the lowest paths, and a lower one may exist. Moves between sites and conformers are taken to be faster than the step. One calculator jumped between all these structures, which is the likely cause of any warning on its trajectory's energy.", "known_errors": ["Against 15 barriers of small molecules on Ru, Rh, Ir and NiAl, derived from measurements (three are those of functionals that match molecular beams, one of them RPBE), the mean absolute error was 0.41 eV (46% of the mean size) in rev-vdW-DF2, 0.50 (55%) in r²SCAN+rVV10, 0.35 (39%) in optB88-vdW and 0.16 (18%) in RPBE. On average rev-vdW-DF2 put the 7 from the gas 0.56 eV (77%) too low, the 5 splittings on the surface 0.29 eV (31%) too low and the 3 recombinations 0.28 eV (22%) too high. In rev-vdW-DF2, 29 differences between them of over 0.2 eV (0.87 on average) were 58% off, and 86% had the right sign. So rev-vdW-DF2 missed our pass mark (0.2 eV and 25%, with differences under 50% off and 85% right in sign). RPBE met it. Trends between faces are barely tested. No measured case had a halogen, a precursor or a large ligand, or was on Mo or a silicide.", "In all 26 whole reactions that were checked against tabulated enthalpies (of metal halides, carbonyls and RuO₄), all four methods put the way from the gaseous precursor to the film too far uphill, by a mean 1.6 to 1.9 eV a molecule (47% to 57% of the mean size). Their spread doesn't show this error, and how it's shared among the steps is unknown.", "A random 162 steps were searched again on PET-MAD alone, about three times as hard and from another seed. In rev-vdW-DF2 its top was over 0.1 eV lower (about 14% of a typical barrier) in 24, and that much higher in 11. Only 10 of the lower ones were converged saddles that lead to the products, and those were at most 0.5 eV lower.", "As a test of the program alone, VASP made r²SCAN+rVV10 single points on the same structures for 1099 steps of smaller fragments without spin. Its barriers differed from our DFT code's by a mean 0.004 eV (0.6% of their mean size), and by at most 0.03."], "outcome": "On the lowest proposed path DFT couldn't converge this step's saddle, so the barrier is only an estimate, which may be too high or too low. The top is no stationary point: DFT relaxed it with its reacting coordinates held where PET-MAD's path was highest, and with springs on any other bond within the adsorbate that was about to part. ", "reaction_energy_eV": {"rev-vdW-DF2": 0.32, "r²SCAN+rVV10": 0.37, "optB88-vdW": 0.31, "RPBE": 0.26, "range": "0.11 eV, 35% of their mean size (0.06 eV without RPBE)", "signs": "agree"}, "in_rev-vdW-DF2": {"apart": {"Al(CH3CH(CH2)CH3)2*": "Al to 3 Al and 1 Ti; C to 1 Al", "Ti(CH3)Cl3*": "Ti to 4 Al and 1 Ti; C to 1 Al; Cl to 1 Al (×3)", "Al(CH3CH(CH2)CH3)2Cl*": "Al to 3 Al and 1 Ti; C to 1 Al; Cl to 1 Al", "Ti(CH3)Cl2*": "Ti to 4 Al and 1 Ti; C to 1 Al; Cl to 1 Al (×2)"}, "at_the_top": {"bonds_to_the_slab_Å": {"Al1–Al(s)": [2.57, 2.9, 2.94], "Al1–Ti(s)": [2.68], "C2–Al(s)": [2.18], "Ti28–Ti(s)": [2.64], "Ti28–Al(s)": [2.71, 2.82, 2.96, 3.02], "C29–Al(s)": [2.21], "Cl33–Al(s)": [2.31], "Cl34–Al(s)": [2.39], "Cl35–Al(s)": [2.42]}, "own_bonds_Å": {"Al1–C2": 2.33, "C2–C5": 1.54, "C5–C7": 1.53, "C5–C11": 1.53, "Al1–C15": 1.99, "C15–C18": 1.54, "C18–C20": 1.53, "C18–C24": 1.53, "Ti28–C29": 2.18, "Ti28–Cl34": 2.44, "Ti28–Cl35": 2.42}, "bader_charge_e": -2.5, "bader_charges_e": {"Al1": 0.96, "C2": -0.83, "C5": 0.08, "C7": 0.02, "C11": 0.01, "C15": -0.66, "C18": 0.07, "C20": 0.02, "C24": 0.03, "Ti28": 1.1, "C29": -0.75, "Cl33": -0.82, "Cl34": -0.77, "Cl35": -0.77}, "work_function_eV": {"clean": 4.27, "with_it": 4.28}, "d_band_centre_of_the_bonded_atoms_when_clean_eV": 1.13, "largest_move_of_a_slab_atom_Å": 0.33, "wavenumbers_cm-1": "50i 35 41 54 57 65 75 79 84 91 97 106 117 126 131 142 146 157 161 162 176 203 204 212 218 236 242 243 263 267 273 284 318 354 361 379 394 397 421 496 529 538 608 618 649 802 802 891 904 928 930 938 941 980 988 1043 1045 1137 1147 1155 1158 1159 1174 1186 1288 1293 1302 1312 1344 1346 1356 1363 1367 1369 1377 1383 1425 1428 1434 1436 1445 1447 1449 1451 2743 2829 2838 2885 2902 2914 2914 2922 2924 2941 2942 2950 2972 2972 2977 2988 2990 2993 2995 2996 2999", "structure_Å": "Al1 0.00 0.00 1.40; C2 2.03 0.63 2.37; H3 3.12 0.65 2.18; H4 1.91 -0.42 2.72; C5 1.76 1.61 3.53; H6 0.67 1.71 3.68; C7 2.37 1.09 4.83; H8 1.95 0.10 5.09; H9 3.46 0.98 4.73; H10 2.17 1.77 5.67; C11 2.30 3.01 3.20; H12 2.10 3.71 4.02; H13 1.84 3.42 2.29; H14 3.39 2.97 3.04; C15 -0.91 -0.64 3.06; H16 -1.94 -0.23 2.97; H17 -0.48 -0.15 3.95; C18 -0.98 -2.16 3.28; H19 -1.27 -2.65 2.32; C20 0.37 -2.74 3.70; H21 0.71 -2.29 4.65; H22 1.16 -2.54 2.95; H23 0.31 -3.83 3.84; C24 -2.07 -2.52 4.29; H25 -2.13 -3.61 4.44; H26 -1.86 -2.06 5.27; H27 -3.05 -2.17 3.96; Ti28 -5.03 3.14 1.42; C29 -4.54 1.19 2.25; H30 -4.37 0.10 2.30; H31 -5.24 1.40 3.09; H32 -3.55 1.64 2.46; Cl33 -1.21 2.89 2.23; Cl34 -7.27 3.00 2.39; Cl35 -4.71 5.29 2.48; Ti(s) -0.38 0.09 -1.25; Al(s) 2.04 1.03 0.22; Al(s) -0.37 2.56 0.10; Al(s) -0.52 -2.51 -0.04; Ti(s) -5.01 3.25 -1.22; Al(s) -7.41 2.40 0.08; Al(s) -4.87 5.80 0.12; Al(s) -5.04 0.75 0.14; Al(s) -2.64 4.20 -0.07"}}, "notes": ["Whatever has over nine atoms other than H is in a wider cell than the rest. Each energy is taken against its own cell's clean slab."], "doubts": ["Some of these results are doubtful; see the notes after them."], "notes_on_the_results": {"doubts": ["Ti(CH3)Cl2* has a moment, but r²SCAN+rVV10 would make the whole slab a magnet. So that method ran without spin, and its energy includes rev-vdW-DF2's change with spin, of -0.01 eV.", "Ti(CH3)Cl2* has a moment in RPBE that differs from rev-vdW-DF2's by over 2 μB, so that energy may include the slab's own magnetism."]}, "run_times": ["a search for a fragment's poses with the learned potential PET-MAD (139 atoms): 1,847 s on 16 vCPUs (Intel Xeon).", "a search for a step's saddles with the learned potential PET-MAD (147 atoms): 3,873 s on 16 vCPUs (AMD EPYC).", "rev-vdW-DF2 search for a saddle and its ends in our DFT code, with the learned potential PET-MAD choosing the steps, 2 runs (147 atoms): 1,807 to 3,422 s each on 16 vCPUs (Intel Xeon).", "rev-vdW-DF2 relaxation of a slab in our DFT code (112 atoms): 58 s on 16 vCPUs (AMD EPYC).", "rev-vdW-DF2 single point on a slab in our DFT code, with a search for lower electronic states, 3 runs (112 to 147 atoms): 32 to 569 s each on 16 vCPUs (AMD EPYC).", "r²SCAN+rVV10 single point on a slab in our DFT code, with a search for lower electronic states, 2 runs (112 to 147 atoms): 96 to 152 s each on 16 vCPUs (AMD EPYC).", "optB88-vdW single point on a slab in our DFT code, with a search for lower electronic states, 2 runs (112 to 147 atoms): 53 to 160 s each on 16 vCPUs (AMD EPYC, Intel Xeon).", "RPBE single point on a slab in our DFT code, with a search for lower electronic states, 2 runs (112 to 147 atoms): 35 to 97 s each on 16 vCPUs (AMD EPYC, Intel Xeon).", "searches for saddles and their ends with a learned potential, and not DFT (147 atoms): 17 s on one shared H100.", "rev-vdW-DF2 force constants of an adsorbate by finite differences in our DFT code, 6 runs (147 atoms): 1,051 to 2,543 s each on 16 vCPUs (AMD EPYC, Intel Xeon)."]}